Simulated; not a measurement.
{"formula": "C11H8N2", "space_group": "Fdd2", "property": "relaxed structure and formation energy", "method": {"name": "r²SCAN+rVV10", "program": "dft", "known_error": "On molecular and organic crystals with hydrogen in our tests, none with a Hubbard U, it put 14 formation energies 0.1 eV per atom below their measured enthalpies, and made volumes 5% too small, on average. Its competing phases and elements may have used any of our builds. Put on one zero, their energies agreed within 0.13 meV per atom in nine of ten, but about one magnetic run in fifty ended in another state."}, "notes": ["A learned potential took the relaxation's first steps, and DFT finished it. No distortion of lower symmetry was looked for, except any that an order of spins or orbitals brings, so the crystal may be unstable against one.", "The hull is built from a list of measured and predicted phases of these elements, in the same method. Most of those were relaxed by a learned potential and then loosely by DFT, which in a few left the potential's cell as it was.", "The formation energy leaves out zero-point energy, which matters with so much hydrogen.", "The cohesive energy is relative to free atoms, and not to free molecules.", "An organic compound can lie far above the hull and still keep, since its bonds change only over high barriers.", "The groups are judged by their atoms' distances, and leave out bonds to metals.", "A label such as C1 counts that element's sites, in the structure's order.", "The formation energy is relative to graphite, H₂ molecules and N₂ molecules.", "Our list of phases has no other structure of this formula, so none was compared.", "In a crystal of molecules, the gap in r²SCAN+rVV10 was typically 35 to 45% narrower than by G₀W₀ in our tests."], "structure": {"cell": {"a": 10.891, "b": 12.403, "c": 12.129}, "sites": [["C", "8a", 0, 0, 0], ["C", "8a", 0, 0, 0.117], ["C", "8a", 0, 0, 0.3465], ["C", "16b", 0.0567, 0.4716, 0.1361], ["C", "16b", 0.09, 0.4556, 0.0283], ["C", "16b", 0.1107, 0.4898, 0.675], ["C", "16b", 0.1106, 0.4903, 0.7888], ["H", "16b", 0.0536, 0.2324, 0.3804], ["H", "16b", 0.0531, 0.2338, 0.5828], ["H", "16b", 0.084, 0.1619, 0.7433], ["H", "16b", 0.1067, 0.4448, 0.2077], ["N", "8a", 0, 0, 0.4621], ["N", "8a", 0, 0, 0.9045]], "relaxed_in": "r²SCAN+rVV10", "before_relaxation": {"source": "a measured one from the Crystallography Open Database", "space_group": "Fdd2", "cell": {"a": 11.055, "b": 12.839, "c": 12.213}, "sites": [["C", "8a", 0, 0, 0], ["C", "8a", 0, 0, 0.1173], ["C", "8a", 0, 0, 0.3455], ["C", "16b", 0.0546, 0.4717, 0.1334], ["C", "16b", 0.0867, 0.455, 0.0266], ["C", "16b", 0.1084, 0.4883, 0.6746], ["C", "16b", 0.1082, 0.4888, 0.7881], ["H", "16b", 0.0678, 0.23, 0.3859], ["H", "16b", 0.0678, 0.2314, 0.5769], ["H", "16b", 0.0942, 0.1667, 0.744], ["H", "16b", 0.1024, 0.4494, 0.1973], ["N", "8a", 0, 0, 0.4607], ["N", "8a", 0, 0, 0.9061]]}}, "values": {"formation_energy_eV_per_atom": 0.073, "energy_above_hull_meV_per_atom": 242, "cohesive_energy_eV_per_atom": 5.31, "band_gap_eV": 3.1, "gap_is_direct": false, "least_direct_gap_eV": 3.15, "density_g_per_cm3": 1.36, "volume_Å3_per_atom": 9.75, "magnetic_order": "none", "covalent_groups_of_non_metals_per_formula_unit": {"C11H8N2": 1}, "dimensions_of_bonding": 0, "is_polar": true, "nearest_neighbours_Å": {"C–H": 1.08, "C–N": 1.16, "C–C": 1.37}, "neighbours": {"C1": "1 N at 1.16 Å and 1 C at 1.42 Å (N–C–C 180°)", "C2": "3 C (2 at 1.40 and 1 at 1.42 Å)", "C3": "2 C at 1.40 Å and 1 N at 1.40 Å", "C4, C6 and C7": "1 H at 1.08 Å and 2 C at 1.37 to 1.42 Å (C–C–C 108 to 120°)", "C5": "1 H at 1.08 Å, 1 C at 1.37 Å and 1 N at 1.38 Å (C–C–N 108°)", "H1, H2, H3 and H4": "1 C at 1.08 Å", "N1": "3 C (2 at 1.38 and 1 at 1.40 Å)", "N2": "1 C at 1.16 Å"}, "lowest_mixture_of_other_formulas": [{"formula": "C", "share_of_atoms": 0.5}, {"formula": "NH3", "space_group": "P2_13", "share_of_atoms": 0.381, "formation_energy_eV_per_atom": -0.365, "structure_is_from": "the Materials Project"}, {"formula": "CH4", "space_group": "I-43m", "share_of_atoms": 0.119, "formation_energy_eV_per_atom": -0.258, "structure_is_from": "the Materials Project"}], "energy_above_that_mixture_meV_per_atom": 242}, "measured": ["Measured at 153 K: a = 11.055 Å, b = 12.839 Å and c = 12.213 Å (Druzhinin et al., The journal of physical chemistry. A, 2008; COD 1504406). The relaxed volume is 5.5% smaller. In the measured cell, the relaxed fractional coordinates put every atom but H within 0.04 Å of its measured place, and every H within 0.18 Å. A measured place of H is often rough, above all where it was found with X-rays, which hardly see H and put it too near the atom that it is bonded to.", "Measured: volume 10.32 Å³/atom (153 K, diffraction)."], "notes_on_the_results": {"notes": ["Its volume ends 5% smaller than in the measured structure from which it began. The calculation leaves out thermal and zero-point expansion.", "The strongest bonds, judged by their lengths, form separate C₁₁H₈N₂ groups, and the shortest contact between those is H–H at 2.50 Å. Between atoms other than H it is C–N at 3.33 Å.", "No moments survive from a start with parallel spins.", "The band gap is indirect, from a point near k = (0.4, 0, 0) to a point near k = (0, 0.67, 0.4). The least direct gap lies at a point near k = (0.4, 0, 0.13). Here k is in the reciprocal axes of the conventional cell."]}, "run_times": {"relaxation_and_ground_state": ["The learned potential PET-MAD, first guess at the structure, which DFT may not use (42 atoms): 22 s on 4 vCPUs (AMD EPYC).", "r²SCAN+rVV10 single point (42 atoms, 3×3×3 k-mesh, spin-polarised): 12 s on 16 vCPUs (Intel Xeon).", "r²SCAN+rVV10 relaxation, 3 runs (42 atoms): from 9 s (3×3×3 k-mesh, 2 steps) to 28 s (3×3×3 k-mesh, 11 steps) on 16 vCPUs (Intel Xeon), summing to 57 s.", "r²SCAN+rVV10 single point with band energies, 2 runs (42 atoms, 3×3×3 k-mesh): 14 s (bands at 18 k-points) and 21 s (bands at 50 k-points) on 16 vCPUs (Intel Xeon).", "Together these used 29 vCPU-minutes."]}}